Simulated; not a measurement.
{"formula": "SrRhInSn", "space_group": "R3m", "property": "Mössbauer parameters", "of": {"nucleus": "119Sn"}, "method": {"name": "r²SCAN", "program": "dft", "known_error": "In our tests its isomer shifts missed 27 measured ones by 0.12 mm/s on average, and its splittings were typically a quarter off, and too large for tin(II)."}, "notes": ["The parameters are for atoms at rest. Velocities are for the γ ray of 23.87 keV. The splitting has the sign of eQVzz, for the excited level's tabulated quadrupole moment Q of −132 mb (Stone, IAEA, INDC(NDS)-0833, 2021).", "The isomer shift is against CaSnO₃ or SnO₂, from the density at the nucleus by a straight line that is fitted to the measured shifts of 27 sites. How well it ranks similar crystals hasn't been tested.", "Spin–orbit coupling is left out, which can move the gradients at and beside In and Sn. In our tests it moved some heavy elements' by next to nothing, and Bi's in Bi₂Se₃ by over half."], "values": {"sites": {"Sn": {"isomer_shift_mm_per_s": 1.88, "quadrupole_splitting_mm_per_s": -0.58, "Vzz_1e21_V_per_m2": 6.94, "asymmetry": 0, "Vzz_axis": "along c"}}}, "structure": {"cell": {"a": 4.595, "c": 17.294}, "sites": [["Sr", "3a", 0, 0, 0], ["Rh", "3a", 0, 0, 0.1783], ["In", "3a", 0, 0, 0.5464], ["Sn", "3a", 0, 0, 0.7946]], "relaxed_in": "r²SCAN", "starting_structure": "a calculated one from the Alexandria database"}, "ground_state": {"method": "r²SCAN", "program": "dft", "energy_above_hull_meV_per_atom": 101, "magnetic_order": "none"}, "notes_on_the_results": {"notes": ["By Löwdin's projections, Sn's valence shell holds 1.30 s and 2.71 p electrons, of which the p orbital along the axis of Vzz holds 0.90 electrons, and the two across it 0.90 each on average. These counts move charge from anions to cations, so they compare only between sites with like neighbours, and to about 0.03 electron. In our tests an imbalance of under 0.2 electron followed the gradient poorly. In a few test crystals an s electron was worth about +3.6 mm/s of shift, and a p electron −0.4."]}, "run_times": {"this_property": ["r²SCAN single point with electric field gradients, 2 runs (4 atoms): 15 s (5,324 k-points) and 31 s (12,348 k-points) on 16 vCPUs (AMD EPYC).", "r²SCAN single point (4 atoms, 2,646 k-points): 34 s on 4 vCPUs (AMD EPYC).", "Together these used 15 vCPU-minutes."]}}